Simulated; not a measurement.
{"formula": "BaMn3As3", "space_group": "P6_3/m", "property": "orbital make-up of the electronic states", "method": {"name": "r²SCAN, with Löwdin's projections of the states", "program": "our DFT code", "known_error": "In our tests on 61 crystals, our DFT code and VASP agreed within 0.05 eV on a centre and 1 point on a share nine times in ten, but another choice of orbitals often changes a share by 10 to 60% of itself, and typically moves a centre by 0.1 eV, or by 0.3 for an early metal's d and 0.7 for a metal's p."}, "notes": ["Our DFT code projects the states on free atoms' orbitals, made orthogonal by Löwdin's method, and our own script averages over energy, so counts and shares are approximate.", "A shell's centre is the mean energy of the middle 80% of its filled states, over all its element's atoms, and its marks are the means around their 10% and 90% points. Its count includes its share of the bonds, so a formally empty shell has one too.", "Energies are from the Fermi level, and states are counted down to −12 eV, or −17 for Ba 5p, As 4s and As 4p. A shell may have gaps between its marks, so its centre is a mean and needn't be a level. Weight in a distant band can pull a mark far out, and the centre too.", "Densities of states are of both spins, and are converged to about 5%, except beside narrow peaks and in dips. Those at the Fermi level are averaged over about 0.1 eV, so beside a steep edge they take in its tail.", "The rest of the states lies in shells that aren't named, such as most elements' outer s, or in no orbital, as between the atoms. Most metals' empty p shells aren't projected on, so their neighbours' counts and shares take in part of that weight.", "The empty d shell of Ba is projected on for the shares, and not for the counts.", "The d shell of Ba is wide enough to take in part of the neighbours' states, so its weight at the Fermi level can be too high.", "These states are calculated without spin–orbit coupling, which would split Ba 5p.", "The remaining notes are on the crystal's structure and ground state.", "r²SCAN can give a metal moments that are too large, or that the real one lacks, and can choose the wrong order.", "r²SCAN's large moments on Mn made several metals' volumes over 5% too large in our tests."], "caution": "The crystal's structure or ground state is in some doubt; see the notes after the results.", "structure": {"cell": {"a": 8.919, "c": 4.495}, "sites": [["Ba", "2c", "1/3", "2/3", 0.25], ["Mn", "6h", 0.0397, 0.2024, 0.25], ["As", "6h", 0.3493, 0.2814, 0.25]], "relaxed_in": "r²SCAN", "starting_structure": "a calculated one from the Alexandria database"}, "values": {"filled_shells": {"Ba 5p": {"electrons_per_atom": 6.0, "centre_eV": -13.86, "lower_mark_eV": -14.0, "upper_mark_eV": -13.2}, "Mn 3d": {"electrons_per_atom": 5.6, "centre_eV": -2.97, "lower_mark_eV": -4.6, "upper_mark_eV": -1.2}, "As 4s": {"electrons_per_atom": 1.8, "centre_eV": -11.04, "lower_mark_eV": -12.0, "upper_mark_eV": -7.2}, "As 4p": {"electrons_per_atom": 4.2, "centre_eV": -2.94, "lower_mark_eV": -5.0, "upper_mark_eV": -1.2}}, "states_at_the_fermi_level_per_eV_per_atom": 0.18, "mean_states_per_eV_per_atom_in_ranges_from_the_fermi_level": {"−1.5 to 0 eV": 0.46, "−0.3 to 0 eV": 0.37, "0 to 0.3 eV": 0.23, "0 to 1.5 eV": 0.56}, "shares_at_the_fermi_level_percent": {"Mn 3d": 50, "As 4p": 36, "Ba 5d": 6, "As 4s": 2, "the rest": 6}, "states_at_the_fermi_level_per_eV_per_atom_of_its_element": {"Ba 5d": 0.076, "Mn 3d": 0.21, "As 4s": 0.009, "As 4p": 0.15}}, "ground_state": {"method": "r²SCAN", "program": "our DFT code", "energy_above_hull_meV_per_atom": 108, "magnetic_order": "antiferromagnetic"}, "notes_on_the_results": {"notes": ["Within 1.5 eV of the Fermi level the density of states, per eV and atom and averaged over about 0.1 eV, is highest (1.16) at +1.15 eV. Within 1.5 eV of the Fermi level it is lowest (0.082) at −0.80 eV.", "The remaining notes are on the crystal's structure and ground state.", "The ground state's bands, in r²SCAN, touch or overlap only slightly, and that functional can close a real gap."]}, "run_times": {"this_property": ["Our DFT code, r²SCAN single point with density of states, 2 runs (14 atoms, 200 k-points, 1,215-point k-mesh for the density of states, spin-polarised): 2.6 to 2.7 min each on 16 vCPUs (AMD EPYC).", "Of these, the runs added for the analysis of the shells (methods run: r²SCAN) used 42 vCPU-minutes.", "Of these, the runs added for the analysis of the Fermi level (methods run: r²SCAN) used 43 vCPU-minutes.", "A calculation may also rest on runs that weren't added for it."]}}